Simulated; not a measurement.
{"material": "amorphous Ba₀.₈Al₀.₂O₁.₁ on 4H-SiC", "family": "amorphous insulators on GaN and silicon carbide", "design": {"channel": "4H-SiC", "host": "Ba", "guest": "Al", "share": 0.2, "nitrogen": 0}, "what": "one cell of amorphous Ba₀.₈Al₀.₂O₁.₁", "formula": "Al10Ba40O55", "method": "Quenched from the melt with the learned potential PET-MAD, which also gave the vibrations, and relaxed with its cell in r²SCAN (our DFT code). The gap with vibrations is from one snapshot, so its difference from the gap at rest is noisy. A gap is at Γ. It passes over one filled level for every 20 anions, and up to as many empty ones that are spread over fewer than ten atoms. Our DFT code is version 0.2.0, and VASP is version 6.6.1, in our patched build r10. PET-MAD gives forces in two ways, as the gradient of its energy and by a quicker direct prediction, which needn't agree with it. This cell was quenched with the gradient, and the glasses in the method's own check against measurements with the direct forces. The optical permittivity is from r²SCAN in VASP.", "check_against_measurements": {"summary": "Barriers for holes were compared with 18 photoemission values from three groups, mostly of simple oxides on GaN. A change of insulator within one group's values was 0.63 eV off, against 1.03 eV for predicting no change, but among the metal oxides alone it was hardly better than predicting no change. Barriers for electrons failed the same check (1.6 eV off, no better than no change), and oxynitrides, the interface's own dipole and the other properties are unchecked.", "properties": {"barrier for holes": {"bar": "missed, with an error in a change of 0.63 eV, where 0.5 was allowed and predicting no change gives 1.03", "least_change_taken_as_resolved": "0.65 eV"}}, "failed": {"barrier for electrons": "an error in a change of 1.63 eV, against a bar of 0.50 and 1.60 for predicting no change"}}, "known_limit": "Against 12 measured cases on GaN and SiC, ten of this method's conduction edges were within about 0.8 eV, as often high as low. MgO's was about 3 eV too low, and that of an oxide of Al and Ti 1.5 eV too high. So a change in the barrier for electrons between insulators was no better than predicting none.", "caveats": ["By our own rule, a cell is partly crystallised if its cations' strongest Bragg peak is over half a perfect crystal's. Glassy ones have 0.15 to 0.4 of it, and some lie between.", "The hybrid's gaps of these glasses can miss those of real films by about 2 eV either way. Silica's is 9.9 eV against a measured 8.9 (Afanas'ev and Stesmans, 2000), and MgO's barriers on GaN are 2.3 eV for holes and 0.1 for electrons, against a measured 1.2 and 2.8 (Supardan and colleagues, 2019)."], "quench_ps": 13.8, "partly_crystallised": false, "density_g_cm3": 5.015, "optical_permittivity_zz": 3.413, "gap_ev": {"r2scan": 2.784, "hse06": 3.675, "dielectric_dependent_pbe0": 4.746, "dielectric_dependent_pbe0_with_vibrations": 4.151}, "cations": {"Al": {"anions_around": 4.0, "median_bond_angstrom": 1.77}, "Ba": {"anions_around": 5.225, "median_bond_angstrom": 2.695}}, "largest_force_left_ev_angstrom": 0.233, "structure_from_learned_potential": {"lattice_angstrom": [[13.08, 0.0, 0.0], [0.0, 13.08, 0.0], [0.0, 0.0, 13.08]], "sites_fractional": [["Ba", 0.3955, 0.0539, 0.7171], ["O", 0.4761, 0.8014, 0.2771], ["Ba", 0.1768, 0.2673, 0.5519], ["Ba", 0.3326, 0.0883, 0.4165], ["Al", 0.8438, 0.582, 0.6014], ["Ba", 0.9698, 0.3085, 0.1093], ["O", 0.6046, 0.5101, 0.4501], ["Ba", 0.2645, 0.1421, 0.0153], ["Ba", 0.9922, 0.0205, 0.0702], ["Ba", 0.6254, 0.4269, 0.6975], ["Ba", 0.2708, 0.5031, 0.3579], ["Ba", 0.383, 0.3051, 0.8201], ["O", 0.5273, 0.2354, 0.6593], ["O", 0.7474, 0.5404, 0.0703], ["O", 0.8343, 0.6609, 0.713], ["O", 0.3117, 0.3079, 0.4168], ["O", 0.5586, 0.8538, 0.0537], ["Ba", 0.4497, 0.6348, 0.8156], ["O", 0.168, 0.5018, 0.523], ["O", 0.456, 0.4775, 0.2915], ["Ba", 0.4411, 0.9509, 0.1542], ["Ba", 0.5908, 0.4207, 0.9935], ["O", 0.2914, 0.1165, 0.2083], ["Al", 0.5216, 0.1655, 0.982], ["Al", 0.6124, 0.174, 0.7452], ["Ba", 0.4096, 0.2796, 0.232], ["Ba", 0.033, 0.5952, 0.3716], ["O", 0.228, 0.5867, 0.1719], ["O", 0.9936, 0.8703, 0.5774], ["O", 0.8816, 0.4701, 0.2315], ["O", 0.6088, 0.1061, 0.0667], ["O", 0.4301, 0.4673, 0.7245], ["Ba", 0.1557, 0.7618, 0.2078], ["O", 0.6231, 0.6373, 0.6412], ["Al", 0.0457, 0.4624, 0.5618], ["O", 0.2568, 0.1842, 0.7169], ["Ba", 0.4218, 0.6361, 0.1623], ["Ba", 0.1833, 0.5423, 0.983], ["Al", 0.5838, 0.5116, 0.3135], ["Ba", 0.9809, 0.1579, 0.3541], ["O", 0.8003, 0.2186, 0.424], ["O", 0.9809, 0.1376, 0.7082], ["Al", 0.5959, 0.7574, 0.318], ["Al", 0.2106, 0.0064, 0.2137], ["O", 0.0277, 0.6653, 0.9334], ["Ba", 0.3658, 0.7984, 0.4325], ["O", 0.8778, 0.1362, 0.1771], ["O", 0.7791, 0.6357, 0.4938], ["Ba", 0.8081, 0.4152, 0.4116], ["O", 0.475, 0.572, 0.9937], ["O", 0.7614, 0.329, 0.0933], ["O", 0.0569, 0.8848, 0.8136], ["O", 0.2587, 0.6652, 0.8261], ["Ba", 0.8248, 0.682, 0.2074], ["Ba", 0.838, 0.0116, 0.714], ["Ba", 0.6554, 0.1216, 0.505], ["O", 0.4361, 0.0762, 0.926], ["O", 0.592, 0.2206, 0.874], ["Ba", 0.8835, 0.8115, 0.8931], ["Ba", 0.6178, 0.9562, 0.9026], ["Ba", 0.0956, 0.8996, 0.4134], ["O", 0.9311, 0.353, 0.9302], ["O", 0.0768, 0.1745, 0.0144], ["O", 0.0815, 0.0168, 0.2485], ["Ba", 0.1742, 0.806, 0.9258], ["Ba", 0.8897, 0.2815, 0.624], ["O", 0.8138, 0.0033, 0.9186], ["Ba", 0.4764, 0.3409, 0.4914], ["Ba", 0.0437, 0.7314, 0.6872], ["O", 0.2006, 0.704, 0.3821], ["O", 0.2188, 0.9458, 0.0908], ["Ba", 0.1132, 0.0194, 0.6724], ["O", 0.8099, 0.7999, 0.0621], ["Al", 0.769, 0.4452, 0.161], ["Al", 0.6437, 0.627, 0.5075], ["O", 0.5237, 0.1953, 0.3647], ["Ba", 0.0797, 0.2683, 0.8343], ["O", 0.7394, 0.2026, 0.7178], ["Ba", 0.7301, 0.948, 0.1405], ["O", 0.407, 0.9524, 0.5504], ["O", 0.6771, 0.5596, 0.8355], ["O", 0.6672, 0.779, 0.806], ["Ba", 0.7926, 0.1996, 0.9365], ["O", 0.2722, 0.9259, 0.3058], ["O", 0.1361, 0.0916, 0.48], ["Ba", 0.2338, 0.5065, 0.7132], ["O", 0.056, 0.4008, 0.6793], ["O", 0.2257, 0.3933, 0.878], ["O", 0.6116, 0.6334, 0.2628], ["O", 0.7966, 0.4597, 0.6181], ["Ba", 0.8787, 0.5266, 0.9017], ["O", 0.5936, 0.0418, 0.7262], ["O", 0.7063, 0.8277, 0.2915], ["Al", 0.7016, 0.6623, 0.75], ["O", 0.6691, 0.4245, 0.2545], ["O", 0.7328, 0.9541, 0.5518], ["Ba", 0.6437, 0.6934, 0.0027], ["O", 0.453, 0.2694, 0.0339], ["O", 0.9731, 0.5789, 0.5633], ["O", 0.9992, 0.3756, 0.4688], ["Ba", 0.5846, 0.8661, 0.6181], ["O", 0.9789, 0.7606, 0.3074], ["Ba", 0.6978, 0.2093, 0.2312], ["Ba", 0.8304, 0.8267, 0.4547], ["O", 0.5839, 0.7354, 0.4536]]}, "structure_after_r2scan": {"lattice_angstrom": [[13.244, -0.066, 0.153], [-0.066, 13.213, -0.379], [0.153, -0.379, 12.582]], "sites_fractional": [["Ba", 0.4086, 0.0892, 0.7314], ["O", 0.5025, 0.7925, 0.2315], ["Ba", 0.1554, 0.2586, 0.4972], ["Ba", 0.3678, 0.0944, 0.4174], ["Al", 0.841, 0.5924, 0.588], ["Ba", 0.9942, 0.3066, 0.1425], ["O", 0.602, 0.5063, 0.4335], ["Ba", 0.2435, 0.1333, 0.0062], ["Ba", 0.9828, 0.0056, 0.0938], ["Ba", 0.6172, 0.4785, 0.735], ["Ba", 0.2967, 0.5335, 0.3902], ["Ba", 0.3888, 0.3522, 0.8511], ["O", 0.5446, 0.2516, 0.6829], ["O", 0.7584, 0.5097, 0.0486], ["O", 0.8421, 0.6983, 0.6801], ["O", 0.3192, 0.3095, 0.4348], ["O", 0.3518, 0.7332, 0.0056], ["Ba", 0.4112, 0.6555, 0.8208], ["O", 0.1475, 0.4765, 0.504], ["O", 0.4575, 0.469, 0.2687], ["Ba", 0.4026, 0.9072, 0.1002], ["Ba", 0.6093, 0.3599, 0.0088], ["O", 0.2728, 0.1292, 0.2141], ["Al", 0.4916, 0.1311, 0.9944], ["Al", 0.6356, 0.2194, 0.7763], ["Ba", 0.4012, 0.2775, 0.2413], ["Ba", 0.0389, 0.5588, 0.3401], ["O", 0.2092, 0.5603, 0.2101], ["O", 0.9958, 0.8927, 0.566], ["O", 0.8863, 0.4723, 0.231], ["O", 0.5698, 0.0697, 0.0826], ["O", 0.4159, 0.4791, 0.6909], ["Ba", 0.1759, 0.7601, 0.2254], ["O", 0.6255, 0.6611, 0.6303], ["Al", 0.0257, 0.4545, 0.559], ["O", 0.2588, 0.183, 0.8045], ["Ba", 0.3955, 0.5853, 0.1186], ["Ba", 0.1266, 0.5411, 0.0141], ["Al", 0.5842, 0.4987, 0.2907], ["Ba", 0.9049, 0.0874, 0.3986], ["O", 0.7738, 0.2263, 0.4351], ["O", 0.9659, 0.1588, 0.7288], ["Al", 0.6043, 0.7347, 0.2923], ["Al", 0.2055, 0.0157, 0.2235], ["O", 0.0017, 0.6703, 0.9501], ["Ba", 0.3968, 0.8237, 0.4124], ["O", 0.8373, 0.0653, 0.2222], ["O", 0.7739, 0.6294, 0.4745], ["Ba", 0.7973, 0.4136, 0.412], ["O", 0.4995, 0.5071, 0.9492], ["O", 0.8034, 0.3016, 0.1002], ["O", 0.0508, 0.884, 0.8097], ["O", 0.2377, 0.698, 0.7607], ["Ba", 0.8459, 0.6731, 0.1734], ["Ba", 0.8631, 0.9861, 0.6901], ["Ba", 0.6375, 0.1272, 0.5223], ["O", 0.4134, 0.0354, 0.9336], ["O", 0.569, 0.1761, 0.888], ["Ba", 0.8773, 0.8067, 0.8911], ["Ba", 0.6533, 0.9869, 0.8849], ["Ba", 0.1391, 0.9219, 0.4467], ["O", 0.9995, 0.4059, 0.981], ["O", 0.0395, 0.1664, 0.0101], ["O", 0.0854, 0.022, 0.2887], ["Ba", 0.1689, 0.7972, 0.9265], ["Ba", 0.8596, 0.2889, 0.6417], ["O", 0.8277, 0.0022, 0.9412], ["Ba", 0.4788, 0.3608, 0.5192], ["Ba", 0.0595, 0.743, 0.6639], ["O", 0.2385, 0.7246, 0.4054], ["O", 0.1927, 0.9529, 0.0936], ["Ba", 0.1192, 0.0469, 0.7257], ["O", 0.7663, 0.7907, 0.0492], ["Al", 0.7861, 0.4283, 0.1493], ["Al", 0.6401, 0.6248, 0.4922], ["O", 0.528, 0.2013, 0.3732], ["Ba", 0.094, 0.301, 0.8372], ["O", 0.7106, 0.3245, 0.8224], ["Ba", 0.7051, 0.9368, 0.1615], ["O", 0.4728, 0.9825, 0.5462], ["O", 0.704, 0.6355, 0.8351], ["O", 0.6944, 0.8416, 0.7493], ["Ba", 0.8568, 0.1867, 0.9198], ["O", 0.2883, 0.9333, 0.2908], ["O", 0.2121, 0.0774, 0.5457], ["Ba", 0.2251, 0.5139, 0.6948], ["O", 0.0309, 0.416, 0.6899], ["O", 0.2303, 0.443, 0.8788], ["O", 0.6176, 0.6119, 0.2302], ["O", 0.7912, 0.4785, 0.6305], ["Ba", 0.8781, 0.5153, 0.8753], ["O", 0.7114, 0.117, 0.7294], ["O", 0.7214, 0.7969, 0.2928], ["Al", 0.7134, 0.711, 0.7268], ["O", 0.6722, 0.4091, 0.232], ["O", 0.7749, 0.979, 0.5041], ["Ba", 0.6311, 0.6541, 0.019], ["O", 0.4284, 0.2431, 0.0365], ["O", 0.9659, 0.5727, 0.5422], ["O", 0.9738, 0.3538, 0.4789], ["Ba", 0.6219, 0.872, 0.5638], ["O", 0.9957, 0.7351, 0.2903], ["Ba", 0.6875, 0.1985, 0.2397], ["Ba", 0.8648, 0.8047, 0.4352], ["O", 0.5712, 0.7186, 0.4299]]}, "run_times": ["r²SCAN and HSE06 on the channel's crystal in our DFT code (8 atoms): 8 s on 16 vCPUs (Intel Xeon).", "melt and quench of the insulator on the channel with PET-MAD, 10 runs (264 atoms): 744 to 1,580 s each on 16 vCPUs (AMD EPYC, Intel Xeon).", "r²SCAN relaxation of the stack in our DFT code, 10 runs (360 atoms): 208 to 429 s each on 16 vCPUs (AMD EPYC, Intel Xeon).", "melt, quench and vibrations of the glass with PET-MAD, on its energy's gradient, 6 runs (105 atoms): 3,170 to 4,143 s each on 4 vCPUs (AMD EPYC).", "r²SCAN relaxation of the glass in our DFT code, 6 runs (105 atoms): 241 to 567 s each on 16 vCPUs (AMD EPYC).", "levels of the glass in our DFT code, once with HSE06 and twice with dielectric-dependent PBE0, 6 runs (105 atoms): 281 to 592 s each on 16 vCPUs (AMD EPYC, Intel Xeon)."]}